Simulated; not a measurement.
{"material": "Nb₃Pb on SiGe(110)", "family": "metallic compounds on silicon and germanium", "design": {"semiconductor": "SiGe", "face": "(110)", "contact": "Nb3Pb"}, "name": "Nb₃Pb on SiGe(110)", "semiconductor": "SiGe", "semiconductor_face": "(110)", "contact": "Nb3Pb", "contact_structure": "relaxed from COD 1523834", "contact_space_group": "Pm-3n", "spin": "none, so any magnetic order is left out", "terminating_element": null, "segregated_element": null, "method": "Periodic cells of alternating semiconductor and contact, each with two interfaces and its own orientation of the contact, which takes the strain. The learned potential PET-MAD chose each cell's endings and arrangement. Our DFT code then relaxed all but the semiconductor's middle in r²SCAN (PAW, 480 eV). A barrier joins r²SCAN's Fermi level to the bulk's HSE06 band edges through the electrostatic potential in that middle, with spin–orbit coupling in the valence edge. It and the interface energy are means of the cell's two interfaces. The interface energy is against the bulk semiconductor and the strained contact, whose strain energy is the learned potential's, at the chemical potentials given, which are in the middle of any range that is left free, and against the pure element for any added atoms. That with no reservoir has each cell at the potentials that favour it least, of those that the two crystals allow. A relaxation has settled once its forces are under 0.12 eV/Å and the next step promises under 0.03 eV, or once they are under 0.35 eV/Å and two steps have gained under 0.03 eV.", "check_against_measurements": {"summary": "This method failed its comparison with measurements on such contacts. Against published barriers of 12 compound contacts on Si and Ge, half of them sputtered nitrides and most with one reading, it was 0.30 eV off (root mean square). The difference between two contacts was 0.36 eV off, which is worse than the 0.26 eV of predicting none, and had the right sign in only 7 of 18 pairs that differ by 0.2 eV or more. Three of the nitrides, including the worst miss, had an amorphous layer at the interface, which the calculation lacks, but it fails without them too. SiGe and interface energies are unchecked. So these values are this method's, and aren't known to be a real contact's.", "properties": {}}, "notes": ["every interface is clean and at 0 K; the search lets the outer 3 to 4 Å of each crystal mix, which for a reactive metal can take up most or all of the contact, as that may be only 11 Å thick", "the search is short and can miss the lowest arrangement, and the barriers have no image lowering or band bending", "the k-mesh is shifted to leave out the zone's centre, so states at a band's very edge aren't sampled; a negative barrier means that the Fermi level lies in the band, and its size is rough", "VASP supplied the band edges' small steps from the k-mesh to the true extrema, and the spin–orbit shift", "SiGe is an ordered crystal, which stands for the alloy with equal parts"], "caution": "Some of these results are doubtful; see the notes after them.", "electron_barrier_eV": 0.7, "hole_barrier_eV": 0.33, "hse06_band_gap_eV": 1.03, "interface_energy_J_per_m2": 0.39, "interface_energy_with_no_reservoir_J_per_m2": 0.39, "values_are": "means over the cells", "cells_without_a_result": 0, "barrier_standard_error_eV": 0.07, "barrier_standard_error_is": "from the 0.14 eV by which such a contact's cells usually scatter", "chemical_potentials_against_the_elements_eV": {"Si": 0.01, "Ge": 0.01, "Nb": 0.03, "Pb": 0.03}, "cells": [{"contact_face": "(210)", "contact_strains_percent": [3.6, -1.7], "area_angstrom2": 65.2, "formula": "Ge37Nb38Pb10Si39", "electron_barrier_eV": 0.73, "hole_barrier_eV": 0.3, "interface_energy_J_per_m2": 0.29, "rough_electron_barriers_at_the_semiconductors_upper_and_lower_faces_from_the_field_in_its_middle_eV": [0.67, 0.8], "depth_of_the_deepest_atom_whose_bonding_differs_from_the_bulks_angstrom": 4.2, "k_mesh": [6, 2, 1], "largest_force_eV_per_angstrom": 0.086, "relaxation_settled": true, "thickest_mixed_layer_angstrom": 2.3, "contact_atoms": 48, "contact_atoms_over_3.6_angstrom_from_the_semiconductors": 25, "structure_from_the_learned_potential": {"lattice_angstrom": [[0.0, 5.545, 0.0], [-11.762, 0.0, 0.0], [-0.126, 1.575, 38.216]], "species": ["Nb", "Nb", "Nb", "Pb", "Nb", "Nb", "Pb", "Nb", "Ge", "Nb", "Nb", "Nb", "Nb", "Ge", "Si", "Si", "Nb", "Si", "Nb", "Ge", "Si", "Si", "Si", "Ge", "Ge", "Ge", "Ge", "Ge", "Ge", "Si", "Si", "Si", "Si", "Si", "Si", "Ge", "Ge", "Ge", "Si", "Si", "Si", "Ge", "Ge", "Ge", "Si", "Si", "Si", "Ge", "Ge", "Ge", "Si", "Si", "Si", "Ge", "Ge", "Ge", "Si", "Si", "Si", "Ge", "Ge", "Ge", "Si", "Si", "Si", "Ge", "Ge", "Ge", "Si", "Si", "Si", "Ge", "Ge", "Ge", "Ge", "Ge", "Ge", "Si", "Si", "Si", "Ge", "Si", "Ge", "Ge", "Nb", "Si", "Si", "Si", "Si", "Ge", "Nb", "Si", "Nb", "Nb", "Nb", "Nb", "Pb", "Nb", "Pb", "Nb", "Pb", "Nb", "Nb", "Nb", "Nb", "Nb", "Pb", "Nb", "Nb", "Nb", "Pb", "Nb", "Nb", "Nb", "Pb", "Nb", "Nb", "Nb", "Pb", "Nb", "Nb", "Nb", "Pb", "Nb"], "cartesian_positions_angstrom": [[-3.112, 4.005, -15.754], [-0.129, 5.384, -15.745], [-0.083, 2.653, -15.586], [-6.022, 4.028, -15.626], [-8.988, 3.983, -15.563], [-4.786, 1.217, -15.114], [-9.422, 1.208, -14.768], [-2.26, 1.198, -13.883], [-1.505, 3.944, -13.704], [-7.028, 2.511, -13.312], [-7.222, 5.34, -13.048], [-4.308, 4.016, -13.083], [-11.217, 5.428, -12.953], [-9.362, 3.669, -12.832], [-4.731, 1.152, -12.556], [-9.157, 1.389, -11.973], [-11.686, 2.586, -11.78], [-2.594, 2.627, -11.67], [-2.135, 5.386, -11.473], [-6.125, 3.638, -11.076], [-4.411, 5.226, -10.235], [-11.646, 4.99, -10.14], [-7.831, 0.039, -10.126], [-1.42, 1.634, -9.737], [-10.078, 1.296, -9.722], [-6.006, 1.509, -9.704], [-7.849, 4.181, -7.988], [-3.943, 4.167, -7.959], [-11.73, 4.16, -7.825], [-9.794, 2.755, -7.82], [-1.938, 2.826, -7.768], [-5.886, 2.786, -7.722], [0.021, 0.022, -5.891], [-7.855, -0.042, -5.934], [-3.918, -0.028, -5.939], [-1.967, 1.377, -5.867], [-9.769, 1.388, -5.859], [-5.892, 1.342, -5.838], [-9.802, 2.772, -3.921], [-5.881, 2.772, -3.921], [-1.96, 2.772, -3.921], [0.0, 4.158, -3.921], [-7.841, 4.158, -3.921], [-3.921, 4.158, -3.921], [-7.841, 0.0, -1.96], [-3.921, 0.0, -1.96], [0.0, 0.0, -1.96], [-9.802, 1.386, -1.96], [-5.881, 1.386, -1.96], [-1.96, 1.386, -1.96], [-5.881, 2.772, 0.0], [-1.96, 2.772, 0.0], [-9.802, 2.772, 0.0], [-7.841, 4.158, 0.0], [-3.921, 4.158, 0.0], [0.0, 4.158, 0.0], [-3.921, 0.0, 1.96], [0.0, 0.0, 1.96], [-7.841, 0.0, 1.96], [-5.881, 1.386, 1.96], [-1.96, 1.386, 1.96], [-9.802, 1.386, 1.96], [-1.96, 2.772, 3.921], [-9.802, 2.772, 3.921], [-5.881, 2.772, 3.921], [-3.921, 4.158, 3.921], [0.0, 4.158, 3.921], [-7.841, 4.158, 3.921], [-0.014, 0.023, 5.867], [-7.846, 0.068, 5.778], [-3.922, -0.068, 5.986], [-1.981, 1.376, 5.885], [-9.814, 1.427, 5.927], [-5.848, 1.391, 5.9], [-7.743, 4.205, 7.669], [-0.021, 4.22, 7.832], [-3.888, 4.06, 8.012], [-1.942, 2.667, 7.901], [-9.774, 2.885, 7.895], [-5.902, 2.703, 7.952], [-6.942, 0.548, 9.017], [-0.116, 5.537, 9.876], [-2.146, 1.359, 9.974], [-10.401, 1.913, 10.028], [-7.697, 2.847, 10.224], [-3.48, 4.807, 10.334], [-5.96, 4.952, 10.888], [-8.418, 5.71, 10.996], [-0.142, 3.584, 11.183], [-5.288, 2.401, 11.362], [-2.628, 2.99, 12.111], [-9.534, 2.735, 12.288], [-10.208, 5.458, 12.822], [-4.354, 5.665, 12.774], [-7.269, 1.373, 13.012], [-7.342, 4.15, 12.98], [-1.43, 0.239, 12.994], [-0.227, 2.934, 13.648], [-4.868, 2.891, 14.182], [-9.597, 2.773, 14.823], [-8.447, 5.552, 15.367], [-5.453, 5.616, 15.263], [-2.536, 4.248, 15.351], [-11.39, 5.556, 15.333], [-2.604, 1.458, 15.393], [-7.255, 2.78, 15.945], [-0.222, 2.786, 16.581], [-4.884, 2.808, 17.151], [-0.79, 5.569, 17.727], [-9.621, 4.191, 17.755], [-3.756, 5.576, 17.752], [-9.615, 1.398, 17.762], [-6.703, 5.578, 17.769], [-2.597, 2.806, 18.342], [-7.249, 2.802, 18.91], [-0.205, 2.798, 19.55], [-7.846, 5.572, 20.143], [-4.936, 4.204, 20.16], [-10.797, 5.552, 20.152], [-4.942, 1.397, 20.16], [-1.998, 5.576, 20.168], [-9.637, 2.792, 20.601], [-2.574, 2.818, 21.325], [-7.183, 2.823, 21.87]]}, "structure_relaxed_in_r2scan": {"lattice_angstrom": [[0.0, 5.545, 0.0], [-11.762, 0.0, 0.0], [-0.087, 1.522, 38.193]], "species": ["Nb", "Nb", "Nb", "Pb", "Nb", "Nb", "Pb", "Nb", "Ge", "Nb", "Nb", "Nb", "Nb", "Ge", "Si", "Si", "Nb", "Si", "Nb", "Ge", "Si", "Si", "Si", "Ge", "Ge", "Ge", "Ge", "Ge", "Ge", "Si", "Si", "Si", "Si", "Si", "Si", "Ge", "Ge", "Ge", "Si", "Si", "Si", "Ge", "Ge", "Ge", "Si", "Si", "Si", "Ge", "Ge", "Ge", "Si", "Si", "Si", "Ge", "Ge", "Ge", "Si", "Si", "Si", "Ge", "Ge", "Ge", "Si", "Si", "Si", "Ge", "Ge", "Ge", "Si", "Si", "Si", "Ge", "Ge", "Ge", "Ge", "Ge", "Ge", "Si", "Si", "Si", "Ge", "Si", "Ge", "Ge", "Nb", "Si", "Si", "Si", "Si", "Ge", "Nb", "Si", "Nb", "Nb", "Nb", "Nb", "Pb", "Nb", "Pb", "Nb", "Pb", "Nb", "Nb", "Nb", "Nb", "Nb", "Pb", "Nb", "Nb", "Nb", "Pb", "Nb", "Nb", "Nb", "Pb", "Nb", "Nb", "Nb", "Pb", "Nb", "Nb", "Nb", "Pb", "Nb"], "cartesian_positions_angstrom": [[-3.162, 4.014, -15.766], [-0.145, 5.384, -15.754], [-0.11, 2.662, -15.678], [-6.068, 4.027, -15.635], [-9.035, 3.938, -15.636], [-4.814, 1.216, -15.158], [-9.457, 1.167, -14.761], [-2.283, 1.144, -13.898], [-1.546, 3.908, -13.75], [-7.058, 2.496, -13.228], [-7.178, 5.334, -13.158], [-4.316, 3.994, -13.07], [-11.326, 5.465, -12.944], [-9.42, 3.71, -12.864], [-4.704, 1.154, -12.62], [-9.206, 1.397, -11.989], [-11.74, 2.595, -11.777], [-2.581, 2.593, -11.707], [-2.174, 5.356, -11.493], [-6.184, 3.837, -11.021], [-4.398, 5.317, -10.142], [-11.721, 4.998, -10.067], [-7.859, 0.057, -10.07], [-1.453, 1.573, -9.732], [-10.114, 1.279, -9.725], [-6.06, 1.575, -9.761], [-7.864, 4.2, -7.949], [-3.953, 4.198, -7.927], [-11.739, 4.102, -7.808], [-9.788, 2.726, -7.805], [-1.967, 2.8, -7.765], [-5.898, 2.808, -7.74], [0.015, 0.008, -5.894], [-7.858, -0.028, -5.911], [-3.921, -0.014, -5.912], [-1.971, 1.37, -5.859], [-9.781, 1.376, -5.848], [-5.895, 1.357, -5.85], [-9.802, 2.772, -3.921], [-5.881, 2.772, -3.921], [-1.96, 2.772, -3.921], [0.0, 4.158, -3.921], [-7.841, 4.158, -3.921], [-3.921, 4.158, -3.921], [-7.841, 0.0, -1.96], [-3.921, 0.0, -1.96], [0.0, 0.0, -1.96], [-9.802, 1.386, -1.96], [-5.881, 1.386, -1.96], [-1.96, 1.386, -1.96], [-5.881, 2.772, 0.0], [-1.96, 2.772, 0.0], [-9.802, 2.772, 0.0], [-7.841, 4.158, 0.0], [-3.921, 4.158, 0.0], [0.0, 4.158, 0.0], [-3.921, 0.0, 1.96], [0.0, 0.0, 1.96], [-7.841, 0.0, 1.96], [-5.881, 1.386, 1.96], [-1.96, 1.386, 1.96], [-9.802, 1.386, 1.96], [-1.96, 2.772, 3.921], [-9.802, 2.772, 3.921], [-5.881, 2.772, 3.921], [-3.921, 4.158, 3.921], [0.0, 4.158, 3.921], [-7.841, 4.158, 3.921], [-0.014, 0.021, 5.86], [-7.851, 0.084, 5.754], [-3.92, -0.056, 5.968], [-1.98, 1.376, 5.871], [-9.821, 1.432, 5.934], [-5.852, 1.39, 5.914], [-7.728, 4.183, 7.608], [-0.019, 4.218, 7.831], [-3.893, 4.077, 7.986], [-1.951, 2.664, 7.876], [-9.768, 2.88, 7.903], [-5.901, 2.725, 7.962], [-6.999, 0.516, 8.991], [-0.157, 5.564, 9.852], [-2.19, 1.37, 9.921], [-10.484, 1.964, 10.079], [-7.748, 2.826, 10.115], [-3.441, 4.79, 10.29], [-5.978, 4.922, 10.847], [-8.439, 5.46, 10.883], [-0.242, 3.605, 11.127], [-5.299, 2.379, 11.298], [-2.671, 2.922, 12.088], [-9.503, 2.588, 12.237], [-10.25, 5.39, 12.693], [-4.376, 5.56, 12.757], [-7.248, 1.238, 12.914], [-7.309, 4.025, 12.934], [-1.458, 0.19, 12.968], [-0.22, 2.89, 13.594], [-4.869, 2.794, 14.154], [-9.623, 2.686, 14.762], [-8.465, 5.462, 15.282], [-5.477, 5.53, 15.227], [-2.569, 4.179, 15.33], [-11.389, 5.499, 15.255], [-2.614, 1.376, 15.364], [-7.278, 2.679, 15.88], [-0.236, 2.738, 16.543], [-4.897, 2.739, 17.132], [-0.81, 5.528, 17.675], [-9.621, 4.119, 17.685], [-3.776, 5.506, 17.728], [-9.614, 1.35, 17.68], [-6.731, 5.538, 17.706], [-2.615, 2.738, 18.282], [-7.256, 2.754, 18.865], [-0.187, 2.76, 19.511], [-7.856, 5.518, 20.106], [-4.937, 4.14, 20.132], [-10.791, 5.526, 20.068], [-4.936, 1.346, 20.106], [-1.991, 5.502, 20.111], [-9.626, 2.772, 20.582], [-2.557, 2.752, 21.276], [-7.199, 2.804, 21.855]]}}, {"contact_face": "(100)", "contact_strains_percent": [3.6, -2.3], "area_angstrom2": 87.0, "formula": "Ge55Nb47Pb14Si55", "electron_barrier_eV": 0.72, "hole_barrier_eV": 0.31, "interface_energy_J_per_m2": 0.41, "depth_of_the_deepest_atom_whose_bonding_differs_from_the_bulks_angstrom": 3.8, "k_mesh": [4, 2, 1], "largest_force_eV_per_angstrom": 0.118, "relaxation_settled": true, "thickest_mixed_layer_angstrom": 3.2, "contact_atoms": 61, "contact_atoms_over_3.6_angstrom_from_the_semiconductors": 30, "structure_from_the_learned_potential": {"lattice_angstrom": [[-7.841, 0.0, 0.0], [-3.921, -11.089, 0.0], [-0.422, 0.679, 40.259]], "species": ["Nb", "Nb", "Nb", "Si", "Nb", "Pb", "Nb", "Nb", "Nb", "Nb", "Pb", "Nb", "Nb", "Nb", "Nb", "Si", "Ge", "Si", "Si", "Ge", "Ge", "Pb", "Ge", "Si", "Ge", "Ge", "Si", "Ge", "Si", "Si", "Si", "Ge", "Ge", "Si", "Si", "Ge", "Ge", "Si", "Si", "Si", "Si", "Ge", "Ge", "Ge", "Ge", "Si", "Si", "Si", "Si", "Ge", "Ge", "Ge", "Ge", "Si", "Si", "Si", "Si", "Ge", "Ge", "Ge", "Ge", "Si", "Si", "Si", "Si", "Ge", "Ge", "Ge", "Ge", "Si", "Si", "Si", "Si", "Ge", "Ge", "Ge", "Ge", "Si", "Si", "Si", "Si", "Ge", "Ge", "Ge", "Ge", "Si", "Si", "Si", "Si", "Ge", "Ge", "Ge", "Ge", "Ge", "Ge", "Ge", "Ge", "Si", "Si", "Si", "Si", "Si", "Si", "Si", "Ge", "Si", "Ge", "Ge", "Ge", "Ge", "Ge", "Si", "Ge", "Si", "Si", "Ge", "Si", "Ge", "Si", "Si", "Ge", "Ge", "Ge", "Nb", "Nb", "Si", "Pb", "Pb", "Nb", "Nb", "Nb", "Nb", "Nb", "Nb", "Si", "Nb", "Nb", "Nb", "Nb", "Nb", "Nb", "Pb", "Pb", "Pb", "Nb", "Nb", "Nb", "Nb", "Nb", "Nb", "Pb", "Pb", "Pb", "Nb", "Nb", "Nb", "Nb", "Nb", "Nb", "Nb", "Nb", "Nb", "Nb", "Nb", "Nb", "Pb", "Pb", "Pb", "Nb", "Nb", "Nb"], "cartesian_positions_angstrom": [[-1.506, -1.975, -15.04], [-9.472, -9.29, -15.071], [-5.675, -5.548, -15.018], [-7.51, -3.786, -13.95], [-8.457, -6.475, -13.918], [-3.614, -7.316, -13.944], [-6.517, -8.293, -13.89], [-6.482, -1.093, -13.807], [-4.508, -10.172, -13.84], [-2.409, -4.571, -13.81], [-3.505, 0.019, -13.787], [-4.673, -3.01, -13.748], [-1.592, -2.197, -12.426], [-9.714, -9.176, -12.387], [-5.856, -5.797, -12.2], [-5.153, -8.647, -11.667], [-7.69, -0.279, -11.646], [-9.712, -6.334, -11.605], [-7.682, -7.71, -11.625], [-4.168, -1.438, -11.582], [-3.636, -4.225, -11.395], [-6.574, -3.147, -10.881], [-3.98, -6.748, -10.473], [-7.77, -5.804, -10.148], [-1.582, -3.734, -10.088], [-9.783, -9.601, -9.722], [-3.985, -0.001, -9.689], [-5.927, -9.716, -9.626], [-3.906, -10.933, -9.363], [-5.895, -2.86, -7.99], [-1.948, -2.806, -7.869], [-7.816, -6.815, -7.901], [-3.912, -7.006, -7.933], [-9.728, -8.255, -7.792], [-5.931, -8.276, -7.758], [-3.944, -1.467, -7.81], [-7.812, -1.47, -7.672], [-7.829, -5.515, -5.893], [-3.932, -5.56, -5.96], [-3.922, -0.03, -5.881], [0.009, 0.028, -5.833], [-9.773, -9.695, -5.869], [-5.897, -9.713, -5.848], [-5.869, -4.138, -5.935], [-1.969, -4.176, -5.898], [-5.881, -2.772, -3.921], [-1.96, -2.772, -3.921], [-5.881, -8.317, -3.921], [-9.802, -8.317, -3.921], [-7.841, -6.931, -3.921], [-3.921, -6.931, -3.921], [-3.921, -1.386, -3.921], [-7.841, -1.386, -3.921], [-3.921, 0.0, -1.96], [0.0, 0.0, -1.96], [-3.921, -5.545, -1.96], [-7.841, -5.545, -1.96], [-5.881, -4.158, -1.96], [-1.96, -4.158, -1.96], [-5.881, -9.703, -1.96], [-9.802, -9.703, -1.96], [-5.881, -8.317, 0.0], [-9.802, -8.317, 0.0], [-1.96, -2.772, 0.0], [-5.881, -2.772, 0.0], [-3.921, -1.386, 0.0], [-7.841, -1.386, 0.0], [-3.921, -6.931, 0.0], [-7.841, -6.931, 0.0], [-3.921, -5.545, 1.96], [-7.841, -5.545, 1.96], [0.0, 0.0, 1.96], [-3.921, 0.0, 1.96], [-5.881, -9.703, 1.96], [-9.802, -9.703, 1.96], [-1.96, -4.158, 1.96], [-5.881, -4.158, 1.96], [-1.96, -2.772, 3.921], [-5.881, -2.772, 3.921], [-9.802, -8.317, 3.921], [-5.881, -8.317, 3.921], [-3.921, -6.931, 3.921], [-7.841, -6.931, 3.921], [-7.841, -1.386, 3.921], [-3.921, -1.386, 3.921], [-0.003, -0.003, 5.893], [-3.927, 0.013, 5.878], [-7.846, -5.548, 5.868], [-3.925, -5.555, 5.888], [-1.968, -4.166, 5.886], [-5.878, -4.159, 5.9], [-9.809, -9.694, 5.893], [-5.88, -9.696, 5.888], [-7.859, -6.93, 7.82], [-7.848, -1.42, 7.843], [-3.916, -1.364, 7.841], [-3.92, -6.92, 7.868], [-1.981, -2.765, 7.843], [-5.88, -8.318, 7.86], [-5.866, -2.769, 7.876], [-9.821, -8.349, 7.89], [-7.875, -5.43, 9.697], [-3.902, 0.007, 9.819], [-3.913, -5.533, 9.842], [-5.835, -9.718, 9.823], [-7.894, -0.129, 9.859], [-9.863, -9.821, 9.82], [-5.879, -4.133, 9.871], [-1.999, -4.067, 9.851], [-7.844, -7.085, 11.327], [-3.945, -1.428, 11.735], [-5.833, -8.279, 11.742], [-3.762, -6.886, 11.828], [-9.782, -8.486, 11.79], [-5.892, -2.806, 11.915], [-7.906, -1.393, 11.956], [-2.05, -2.931, 12.052], [-2.693, -5.019, 13.386], [-3.911, -10.567, 13.605], [-8.451, -6.812, 13.564], [-6.688, -9.492, 13.701], [-4.73, -0.292, 13.82], [-5.159, -3.894, 13.976], [-2.064, -1.058, 14.242], [-9.732, -8.993, 14.373], [-6.646, -5.687, 14.54], [-8.021, -3.02, 15.639], [-4.031, -7.005, 15.71], [-5.084, -9.764, 15.865], [-3.118, -4.006, 15.86], [-9.078, -5.878, 15.802], [-7.036, -7.855, 15.834], [-4.78, -2.005, 15.901], [-6.716, -0.275, 15.899], [-7.895, -10.449, 16.168], [-5.978, -4.922, 16.929], [-2.104, -1.198, 17.048], [-9.824, -8.725, 17.114], [-3.033, -5.893, 18.394], [-6.92, -2.24, 18.403], [-6.911, -9.588, 18.464], [-7.938, -6.776, 18.428], [-4.002, -3.093, 18.518], [-3.996, -10.511, 18.509], [-5.034, -7.688, 18.437], [-8.939, -3.984, 18.404], [-4.99, -0.288, 18.472], [-9.874, -8.641, 19.796], [-5.984, -4.944, 19.703], [-2.032, -1.251, 19.814], [-4.016, -6.787, 21.078], [-7.915, -3.106, 21.121], [-7.926, -10.498, 21.152], [-8.948, -5.888, 21.086], [-5.021, -2.213, 21.162], [-5.019, -9.597, 21.15], [-2.987, -3.988, 21.144], [-6.903, -0.312, 21.154], [-6.914, -7.688, 21.095], [-9.899, -8.638, 22.468], [-5.949, -4.929, 22.448], [-2.032, -1.252, 22.487], [-2.962, -5.878, 23.695], [-6.926, -2.219, 23.875], [-6.902, -9.588, 23.788], [-7.922, -6.783, 23.721], [-4.0, -3.102, 23.824], [-3.98, -10.49, 23.804], [-5.025, -7.693, 23.747], [-8.892, -3.954, 23.847], [-4.995, -0.307, 23.849]]}, "structure_relaxed_in_r2scan": {"lattice_angstrom": [[-7.841, 0.0, 0.0], [-3.921, -11.089, 0.0], [-0.44, 0.681, 40.252]], "species": ["Nb", "Nb", "Nb", "Si", "Nb", "Pb", "Nb", "Nb", "Nb", "Nb", "Pb", "Nb", "Nb", "Nb", "Nb", "Si", "Ge", "Si", "Si", "Ge", "Ge", "Pb", "Ge", "Si", "Ge", "Ge", "Si", "Ge", "Si", "Si", "Si", "Ge", "Ge", "Si", "Si", "Ge", "Ge", "Si", "Si", "Si", "Si", "Ge", "Ge", "Ge", "Ge", "Si", "Si", "Si", "Si", "Ge", "Ge", "Ge", "Ge", "Si", "Si", "Si", "Si", "Ge", "Ge", "Ge", "Ge", "Si", "Si", "Si", "Si", "Ge", "Ge", "Ge", "Ge", "Si", "Si", "Si", "Si", "Ge", "Ge", "Ge", "Ge", "Si", "Si", "Si", "Si", "Ge", "Ge", "Ge", "Ge", "Si", "Si", "Si", "Si", "Ge", "Ge", "Ge", "Ge", "Ge", "Ge", "Ge", "Ge", "Si", "Si", "Si", "Si", "Si", "Si", "Si", "Ge", "Si", "Ge", "Ge", "Ge", "Ge", "Ge", "Si", "Ge", "Si", "Si", "Ge", "Si", "Ge", "Si", "Si", "Ge", "Ge", "Ge", "Nb", "Nb", "Si", "Pb", "Pb", "Nb", "Nb", "Nb", "Nb", "Nb", "Nb", "Si", "Nb", "Nb", "Nb", "Nb", "Nb", "Nb", "Pb", "Pb", "Pb", "Nb", "Nb", "Nb", "Nb", "Nb", "Nb", "Pb", "Pb", "Pb", "Nb", "Nb", "Nb", "Nb", "Nb", "Nb", "Nb", "Nb", "Nb", "Nb", "Nb", "Nb", "Pb", "Pb", "Pb", "Nb", "Nb", "Nb"], "cartesian_positions_angstrom": [[-1.457, -1.989, -15.012], [-9.43, -9.301, -15.063], [-5.648, -5.548, -14.987], [-7.478, -3.769, -13.954], [-8.451, -6.515, -13.906], [-3.574, -7.321, -13.952], [-6.473, -8.304, -13.892], [-6.427, -1.074, -13.828], [-4.469, -10.148, -13.838], [-2.37, -4.585, -13.829], [-3.44, -0.017, -13.804], [-4.604, -2.998, -13.764], [-1.569, -2.228, -12.365], [-9.728, -9.221, -12.339], [-5.824, -5.824, -12.218], [-5.092, -8.639, -11.675], [-7.677, -0.304, -11.673], [-9.738, -6.476, -11.621], [-7.634, -7.759, -11.605], [-4.415, -1.387, -11.639], [-3.631, -4.234, -11.461], [-6.582, -3.255, -10.765], [-3.981, -6.722, -10.439], [-7.851, -5.83, -10.179], [-1.638, -3.71, -10.051], [-9.764, -9.614, -9.68], [-3.968, -0.004, -9.726], [-5.91, -9.707, -9.658], [-3.893, -10.944, -9.38], [-5.925, -2.817, -7.926], [-1.976, -2.788, -7.842], [-7.822, -6.801, -7.913], [-3.919, -7.004, -7.912], [-9.726, -8.247, -7.771], [-5.943, -8.279, -7.769], [-3.956, -1.443, -7.82], [-7.848, -1.45, -7.663], [-7.837, -5.519, -5.891], [-3.935, -5.553, -5.946], [-3.93, -0.023, -5.876], [-0.006, 0.044, -5.825], [-9.78, -9.695, -5.866], [-5.913, -9.703, -5.853], [-5.877, -4.152, -5.918], [-1.975, -4.178, -5.886], [-5.881, -2.772, -3.921], [-1.96, -2.772, -3.921], [-5.881, -8.317, -3.921], [-9.802, -8.317, -3.921], [-7.841, -6.931, -3.921], [-3.921, -6.931, -3.921], [-3.921, -1.386, -3.921], [-7.841, -1.386, -3.921], [-3.921, 0.0, -1.96], [0.0, 0.0, -1.96], [-3.921, -5.545, -1.96], [-7.841, -5.545, -1.96], [-5.881, -4.158, -1.96], [-1.96, -4.158, -1.96], [-5.881, -9.703, -1.96], [-9.802, -9.703, -1.96], [-5.881, -8.317, 0.0], [-9.802, -8.317, 0.0], [-1.96, -2.772, 0.0], [-5.881, -2.772, 0.0], [-3.921, -1.386, 0.0], [-7.841, -1.386, 0.0], [-3.921, -6.931, 0.0], [-7.841, -6.931, 0.0], [-3.921, -5.545, 1.96], [-7.841, -5.545, 1.96], [0.0, 0.0, 1.96], [-3.921, 0.0, 1.96], [-5.881, -9.703, 1.96], [-9.802, -9.703, 1.96], [-1.96, -4.158, 1.96], [-5.881, -4.158, 1.96], [-1.96, -2.772, 3.921], [-5.881, -2.772, 3.921], [-9.802, -8.317, 3.921], [-5.881, -8.317, 3.921], [-3.921, -6.931, 3.921], [-7.841, -6.931, 3.921], [-7.841, -1.386, 3.921], [-3.921, -1.386, 3.921], [-0.003, 0.001, 5.892], [-3.926, 0.019, 5.874], [-7.847, -5.551, 5.872], [-3.924, -5.554, 5.887], [-1.97, -4.17, 5.883], [-5.88, -4.161, 5.895], [-9.811, -9.69, 5.892], [-5.88, -9.69, 5.887], [-7.862, -6.929, 7.832], [-7.853, -1.424, 7.831], [-3.919, -1.362, 7.827], [-3.92, -6.915, 7.868], [-1.985, -2.764, 7.834], [-5.877, -8.308, 7.859], [-5.869, -2.763, 7.859], [-9.824, -8.345, 7.889], [-7.871, -5.419, 9.708], [-3.897, 0.018, 9.796], [-3.922, -5.529, 9.846], [-5.826, -9.715, 9.808], [-7.89, -0.136, 9.841], [-9.868, -9.822, 9.814], [-5.879, -4.119, 9.851], [-2.001, -4.062, 9.854], [-7.862, -7.081, 11.334], [-3.946, -1.411, 11.712], [-5.866, -8.305, 11.749], [-3.782, -6.894, 11.837], [-9.789, -8.474, 11.763], [-5.892, -2.8, 11.888], [-7.914, -1.378, 11.956], [-2.082, -2.948, 12.07], [-2.704, -5.08, 13.398], [-3.886, -10.56, 13.562], [-8.418, -6.865, 13.607], [-6.754, -9.453, 13.711], [-4.696, -0.315, 13.818], [-5.133, -3.933, 13.923], [-2.063, -1.026, 14.211], [-9.698, -9.006, 14.373], [-6.7, -5.624, 14.568], [-7.999, -3.005, 15.659], [-4.013, -7.016, 15.69], [-5.092, -9.792, 15.827], [-3.104, -3.994, 15.865], [-9.044, -5.857, 15.846], [-7.007, -7.864, 15.858], [-4.795, -2.051, 15.9], [-6.685, -0.262, 15.86], [-7.887, -10.468, 16.191], [-5.937, -4.936, 16.959], [-2.109, -1.237, 17.022], [-9.821, -8.726, 17.085], [-3.04, -5.901, 18.364], [-6.932, -2.242, 18.434], [-6.904, -9.602, 18.458], [-7.933, -6.8, 18.446], [-3.998, -3.097, 18.539], [-3.998, -10.508, 18.48], [-5.013, -7.682, 18.424], [-8.903, -3.988, 18.401], [-4.996, -0.306, 18.459], [-9.884, -8.656, 19.796], [-6.003, -4.947, 19.708], [-2.009, -1.259, 19.799], [-4.017, -6.78, 21.067], [-7.912, -3.107, 21.137], [-7.925, -10.51, 21.139], [-8.966, -5.919, 21.086], [-5.036, -2.236, 21.17], [-5.038, -9.611, 21.135], [-2.956, -3.965, 21.156], [-6.895, -0.294, 21.136], [-6.881, -7.676, 21.095], [-9.901, -8.649, 22.464], [-5.944, -4.925, 22.463], [-2.035, -1.267, 22.476], [-2.982, -5.881, 23.687], [-6.92, -2.207, 23.876], [-6.908, -9.598, 23.759], [-7.919, -6.783, 23.708], [-3.992, -3.095, 23.822], [-3.987, -10.491, 23.781], [-5.005, -7.686, 23.776], [-8.884, -3.973, 23.866], [-4.986, -0.292, 23.84]]}}, {"contact_face": "(110)", "contact_strains_percent": [3.6, 3.6], "area_angstrom2": 43.5, "formula": "Ge24Nb25Pb6Si23", "electron_barrier_eV": 0.7, "hole_barrier_eV": 0.34, "interface_energy_J_per_m2": 0.35, "depth_of_the_deepest_atom_whose_bonding_differs_from_the_bulks_angstrom": 5.6, "k_mesh": [6, 4, 1], "largest_force_eV_per_angstrom": 0.062, "relaxation_settled": true, "thickest_mixed_layer_angstrom": 1.9, "contact_atoms": 31, "contact_atoms_over_3.6_angstrom_from_the_semiconductors": 17, "structure_from_the_learned_potential": {"lattice_angstrom": [[0.0, 5.545, 0.0], [-7.841, 0.0, 0.0], [-2.454, 0.708, 35.513]], "species": ["Pb", "Pb", "Nb", "Nb", "Nb", "Nb", "Si", "Ge", "Nb", "Ge", "Si", "Nb", "Nb", "Si", "Ge", "Ge", "Si", "Ge", "Si", "Ge", "Si", "Si", "Ge", "Ge", "Si", "Si", "Ge", "Ge", "Si", "Si", "Ge", "Ge", "Si", "Si", "Ge", "Ge", "Si", "Si", "Ge", "Ge", "Si", "Si", "Ge", "Ge", "Si", "Si", "Ge", "Ge", "Ge", "Ge", "Si", "Ge", "Si", "Si", "Ge", "Si", "Nb", "Nb", "Nb", "Nb", "Nb", "Nb", "Pb", "Pb", "Nb", "Nb", "Nb", "Nb", "Nb", "Nb", "Pb", "Pb", "Nb", "Nb", "Nb", "Nb", "Nb", "Nb"], "cartesian_positions_angstrom": [[0.521, 3.162, -14.916], [-3.36, 5.928, -14.716], [-6.282, 5.937, -14.015], [-4.446, 3.135, -13.665], [-1.262, 4.587, -12.961], [-1.262, 1.774, -12.958], [-6.417, 1.963, -12.04], [-6.446, 4.275, -12.039], [-4.156, 5.976, -11.826], [-3.109, 3.246, -11.365], [-1.76, 6.031, -10.774], [-0.578, 3.075, -10.282], [0.809, 5.933, -10.142], [-4.796, 4.558, -9.72], [-4.373, 1.821, -9.502], [-1.545, 5.004, -8.605], [-2.262, 2.363, -8.207], [-6.527, 2.155, -8.18], [-7.04, 4.511, -8.034], [-3.679, 4.283, -7.632], [-3.902, 0.124, -5.766], [0.044, -0.103, -5.926], [-5.938, 1.384, -5.863], [-1.882, 1.417, -5.946], [-1.96, 2.772, -3.921], [-5.881, 2.772, -3.921], [-3.921, 4.158, -3.921], [0.0, 4.158, -3.921], [0.0, 0.0, -1.96], [-3.921, 0.0, -1.96], [-1.96, 1.386, -1.96], [-5.881, 1.386, -1.96], [-5.881, 2.772, 0.0], [-1.96, 2.772, 0.0], [0.0, 4.158, 0.0], [-3.921, 4.158, 0.0], [-3.921, 0.0, 1.96], [0.0, 0.0, 1.96], [-5.881, 1.386, 1.96], [-1.96, 1.386, 1.96], [-1.96, 2.772, 3.921], [-5.881, 2.772, 3.921], [-3.921, 4.158, 3.921], [0.0, 4.158, 3.921], [-0.025, -0.013, 5.881], [-3.806, -0.014, 5.921], [-1.905, 1.604, 6.102], [-5.81, 1.236, 5.747], [-8.048, 3.521, 7.181], [-5.838, 2.448, 7.871], [-3.294, 2.298, 8.403], [-4.136, -0.847, 8.2], [-7.442, 0.954, 9.327], [-8.516, 4.259, 9.353], [-5.805, 3.827, 10.207], [-1.998, 1.085, 10.095], [-4.893, 1.037, 10.235], [-2.861, 3.871, 10.53], [-7.894, 2.473, 11.482], [-7.784, -0.291, 11.621], [-4.799, 3.918, 12.56], [-2.945, 1.082, 12.457], [-5.828, 1.16, 13.313], [-1.934, 3.862, 13.387], [-6.862, 3.913, 14.263], [-0.925, 1.107, 14.242], [-3.898, 2.486, 15.22], [-3.905, -0.276, 15.2], [-0.907, 3.879, 16.178], [-6.837, 1.104, 16.174], [-5.852, 3.879, 17.06], [-1.914, 1.101, 17.049], [-2.97, 3.874, 17.867], [-4.865, 1.106, 17.952], [-7.766, 2.473, 18.908], [-7.777, -0.262, 18.909], [-4.891, 3.872, 19.887], [-2.962, 1.106, 19.819]]}, "structure_relaxed_in_r2scan": {"lattice_angstrom": [[0.0, 5.545, 0.0], [-7.841, 0.0, 0.0], [-2.386, 0.708, 35.481]], "species": ["Pb", "Pb", "Nb", "Nb", "Nb", "Nb", "Si", "Ge", "Nb", "Ge", "Si", "Nb", "Nb", "Si", "Ge", "Ge", "Si", "Ge", "Si", "Ge", "Si", "Si", "Ge", "Ge", "Si", "Si", "Ge", "Ge", "Si", "Si", "Ge", "Ge", "Si", "Si", "Ge", "Ge", "Si", "Si", "Ge", "Ge", "Si", "Si", "Ge", "Ge", "Si", "Si", "Ge", "Ge", "Ge", "Ge", "Si", "Ge", "Si", "Si", "Ge", "Si", "Nb", "Nb", "Nb", "Nb", "Nb", "Nb", "Pb", "Pb", "Nb", "Nb", "Nb", "Nb", "Nb", "Nb", "Pb", "Pb", "Nb", "Nb", "Nb", "Nb", "Nb", "Nb"], "cartesian_positions_angstrom": [[0.462, 3.147, -14.949], [-3.462, 5.931, -14.742], [-6.392, 5.924, -14.052], [-4.564, 3.137, -13.666], [-1.355, 4.577, -12.983], [-1.338, 1.777, -12.978], [-6.442, 1.951, -12.056], [-6.56, 4.259, -12.078], [-4.24, 5.978, -11.811], [-3.206, 3.246, -11.356], [-1.832, 6.035, -10.795], [-0.667, 3.042, -10.292], [0.78, 5.917, -10.165], [-4.829, 4.618, -9.666], [-4.362, 1.72, -9.437], [-1.408, 5.021, -8.653], [-2.268, 2.366, -8.217], [-6.547, 2.124, -8.2], [-6.978, 4.496, -8.023], [-3.558, 4.367, -7.676], [-3.906, 0.12, -5.762], [0.06, -0.122, -5.922], [-5.948, 1.388, -5.871], [-1.879, 1.408, -5.951], [-1.96, 2.772, -3.921], [-5.881, 2.772, -3.921], [-3.921, 4.158, -3.921], [0.0, 4.158, -3.921], [0.0, 0.0, -1.96], [-3.921, 0.0, -1.96], [-1.96, 1.386, -1.96], [-5.881, 1.386, -1.96], [-5.881, 2.772, 0.0], [-1.96, 2.772, 0.0], [0.0, 4.158, 0.0], [-3.921, 4.158, 0.0], [-3.921, 0.0, 1.96], [0.0, 0.0, 1.96], [-5.881, 1.386, 1.96], [-1.96, 1.386, 1.96], [-1.96, 2.772, 3.921], [-5.881, 2.772, 3.921], [-3.921, 4.158, 3.921], [0.0, 4.158, 3.921], [-0.043, -0.004, 5.882], [-3.775, 0.002, 5.905], [-1.892, 1.643, 6.121], [-5.8, 1.214, 5.724], [-8.047, 3.544, 7.187], [-5.834, 2.514, 7.785], [-3.336, 2.306, 8.364], [-4.073, -0.75, 8.211], [-7.532, 1.02, 9.256], [-8.604, 4.345, 9.298], [-5.828, 3.806, 10.18], [-2.007, 1.082, 10.06], [-4.997, 1.083, 10.176], [-2.905, 3.873, 10.511], [-7.863, 2.439, 11.502], [-7.801, -0.332, 11.571], [-4.799, 3.889, 12.519], [-2.976, 1.072, 12.415], [-5.83, 1.114, 13.289], [-1.941, 3.849, 13.37], [-6.866, 3.885, 14.208], [-0.921, 1.084, 14.188], [-3.906, 2.488, 15.18], [-3.907, -0.292, 15.175], [-0.928, 3.874, 16.151], [-6.876, 1.1, 16.133], [-5.863, 3.87, 17.004], [-1.932, 1.102, 16.998], [-2.985, 3.88, 17.823], [-4.88, 1.104, 17.879], [-7.779, 2.471, 18.843], [-7.783, -0.282, 18.834], [-4.895, 3.873, 19.813], [-2.991, 1.092, 19.796]]}}, {"contact_face": "(100)", "contact_strains_percent": [3.6, -2.3], "area_angstrom2": 87.0, "formula": "Ge50Nb57Pb17Si50", "electron_barrier_eV": 0.65, "hole_barrier_eV": 0.39, "interface_energy_J_per_m2": 0.51, "rough_electron_barriers_at_the_semiconductors_upper_and_lower_faces_from_the_field_in_its_middle_eV": [0.78, 0.52], "depth_of_the_deepest_atom_whose_bonding_differs_from_the_bulks_angstrom": 3.6, "k_mesh": [6, 2, 1], "largest_force_eV_per_angstrom": 0.302, "relaxation_settled": true, "thickest_mixed_layer_angstrom": 2.2, "contact_atoms": 74, "contact_atoms_over_3.6_angstrom_from_the_semiconductors": 46, "structure_from_the_learned_potential": {"lattice_angstrom": [[0.0, 5.545, 0.0], [-15.682, 0.0, 0.0], [-2.057, -1.996, 40.492]], "species": ["Nb", "Nb", "Nb", "Nb", "Nb", "Nb", "Nb", "Nb", "Nb", "Pb", "Pb", "Pb", "Nb", "Nb", "Nb", "Ge", "Ge", "Si", "Si", "Si", "Nb", "Si", "Ge", "Si", "Ge", "Ge", "Si", "Ge", "Ge", "Si", "Ge", "Ge", "Si", "Si", "Si", "Ge", "Ge", "Si", "Si", "Si", "Si", "Ge", "Ge", "Ge", "Ge", "Si", "Si", "Si", "Si", "Ge", "Ge", "Ge", "Ge", "Si", "Si", "Si", "Si", "Ge", "Ge", "Ge", "Ge", "Si", "Si", "Si", "Si", "Ge", "Ge", "Ge", "Ge", "Si", "Si", "Si", "Si", "Ge", "Ge", "Ge", "Ge", "Si", "Si", "Si", "Si", "Ge", "Ge", "Ge", "Ge", "Si", "Si", "Si", "Si", "Ge", "Ge", "Ge", "Ge", "Ge", "Si", "Ge", "Si", "Ge", "Si", "Si", "Ge", "Ge", "Si", "Si", "Si", "Ge", "Ge", "Ge", "Si", "Si", "Ge", "Si", "Ge", "Ge", "Nb", "Nb", "Nb", "Nb", "Pb", "Pb", "Nb", "Nb", "Nb", "Nb", "Si", "Si", "Nb", "Nb", "Nb", "Nb", "Nb", "Nb", "Nb", "Nb", "Nb", "Pb", "Pb", "Pb", "Nb", "Nb", "Nb", "Pb", "Pb", "Pb", "Nb", "Nb", "Nb", "Nb", "Nb", "Nb", "Nb", "Nb", "Nb", "Nb", "Nb", "Nb", "Nb", "Nb", "Nb", "Pb", "Pb", "Pb", "Nb", "Nb", "Nb", "Pb", "Pb", "Pb", "Nb", "Nb", "Nb", "Nb", "Nb", "Nb"], "cartesian_positions_angstrom": [[-12.632, 3.639, -14.928], [-7.371, 3.638, -14.884], [-2.186, 3.54, -14.848], [-10.071, 5.027, -13.75], [-4.827, 2.114, -13.736], [-4.904, 4.901, -13.754], [-15.311, 5.04, -13.711], [-15.362, 2.251, -13.707], [-10.082, 2.32, -13.726], [-12.722, 0.841, -13.566], [-7.522, 0.909, -13.557], [-2.277, 0.712, -13.426], [-12.474, 3.556, -12.102], [-7.335, 3.751, -12.046], [-2.015, 3.395, -11.952], [-4.645, 3.36, -11.444], [-14.986, 3.707, -11.438], [-10.007, 3.794, -11.422], [-5.579, 0.265, -11.385], [-15.411, 1.066, -11.315], [-10.799, 1.011, -11.333], [-8.347, 5.149, -10.141], [-13.31, 1.68, -10.12], [-0.864, 4.879, -10.02], [-6.355, 2.097, -10.017], [-2.027, 1.697, -9.953], [-12.182, 4.965, -9.981], [-3.464, 5.185, -10.032], [-8.891, 1.991, -9.883], [-13.703, 2.677, -7.92], [-7.866, 4.371, -7.809], [-15.703, 4.073, -7.873], [-1.947, 2.657, -7.75], [-5.915, 2.938, -7.825], [-9.687, 2.84, -7.776], [-3.845, 4.134, -7.817], [-11.77, 4.074, -7.809], [-11.768, -0.014, -5.904], [-7.83, 0.09, -5.83], [-3.935, -0.0, -5.89], [0.008, -0.058, -5.917], [-13.741, 1.36, -5.909], [-9.812, 1.39, -5.871], [-5.87, 1.446, -5.912], [-1.949, 1.305, -5.818], [-9.802, 2.772, -3.921], [-5.881, 2.772, -3.921], [-1.96, 2.772, -3.921], [-13.722, 2.772, -3.921], [-11.762, 4.158, -3.921], [-7.841, 4.158, -3.921], [-3.921, 4.158, -3.921], [0.0, 4.158, -3.921], [-7.841, 0.0, -1.96], [-3.921, 0.0, -1.96], [0.0, 0.0, -1.96], [-11.762, 0.0, -1.96], [-9.802, 1.386, -1.96], [-5.881, 1.386, -1.96], [-1.96, 1.386, -1.96], [-13.722, 1.386, -1.96], [-5.881, 2.772, 0.0], [-1.96, 2.772, 0.0], [-13.722, 2.772, 0.0], [-9.802, 2.772, 0.0], [-7.841, 4.158, 0.0], [-3.921, 4.158, 0.0], [0.0, 4.158, 0.0], [-11.762, 4.158, 0.0], [-3.921, 0.0, 1.96], [0.0, 0.0, 1.96], [-11.762, 0.0, 1.96], [-7.841, 0.0, 1.96], [-5.881, 1.386, 1.96], [-1.96, 1.386, 1.96], [-13.722, 1.386, 1.96], [-9.802, 1.386, 1.96], [-1.96, 2.772, 3.921], [-13.722, 2.772, 3.921], [-9.802, 2.772, 3.921], [-5.881, 2.772, 3.921], [-3.921, 4.158, 3.921], [0.0, 4.158, 3.921], [-11.762, 4.158, 3.921], [-7.841, 4.158, 3.921], [-0.05, 0.034, 5.853], [-11.738, 0.011, 5.862], [-7.832, -0.002, 5.864], [-3.925, -0.067, 6.008], [-2.019, 1.413, 5.912], [-13.736, 1.372, 5.857], [-9.776, 1.384, 5.88], [-5.848, 1.364, 5.884], [-11.697, 4.085, 7.747], [-13.74, 2.854, 7.731], [-7.792, 4.129, 7.786], [-5.832, 2.761, 7.829], [-0.065, 4.193, 7.788], [-2.051, 2.808, 7.894], [-9.746, 2.688, 7.905], [-3.969, 4.242, 8.163], [-13.65, 1.447, 9.613], [-11.859, 5.386, 9.715], [-7.62, 5.428, 9.791], [-0.042, 0.157, 9.68], [-9.686, 1.133, 9.818], [-2.09, 1.512, 9.939], [-5.997, 1.668, 9.955], [-4.287, 4.622, 11.091], [-6.712, 3.717, 11.184], [-14.875, 4.332, 11.407], [-1.627, 3.395, 11.438], [-12.271, 3.388, 11.393], [-9.766, 2.641, 11.841], [-4.1, 1.733, 11.854], [-14.312, 1.684, 12.18], [-10.961, 5.661, 12.202], [-8.357, 4.263, 13.359], [-1.544, 1.37, 13.437], [-6.87, 1.44, 13.352], [-5.577, 4.281, 13.473], [-2.991, 4.273, 13.456], [-13.288, 4.544, 13.639], [-0.345, 4.194, 13.718], [-12.284, 1.629, 13.865], [-10.857, 3.995, 14.11], [-9.618, 1.63, 14.476], [-4.24, 1.603, 14.716], [-14.659, 1.631, 14.873], [-1.635, 0.211, 16.211], [-12.037, 0.23, 16.161], [-6.832, 0.241, 16.1], [-1.641, 2.953, 16.137], [-12.056, 2.955, 16.182], [-6.859, 2.941, 16.02], [-4.246, 4.368, 16.136], [-14.667, 4.382, 16.272], [-9.366, 4.431, 16.26], [-4.236, 1.595, 17.401], [-14.677, 1.601, 17.516], [-9.456, 1.629, 17.384], [-1.632, 1.618, 18.84], [-12.05, 1.597, 18.835], [-6.842, 1.614, 18.764], [-2.924, 4.385, 18.827], [-13.339, 4.38, 18.878], [-8.102, 4.379, 18.867], [-5.55, 4.38, 18.807], [-0.35, 4.386, 18.879], [-10.77, 4.369, 18.854], [-4.251, 1.599, 20.2], [-14.684, 1.615, 20.225], [-9.435, 1.604, 20.168], [-1.631, 0.239, 21.505], [-12.06, 0.24, 21.496], [-6.836, 0.229, 21.458], [-1.626, 2.984, 21.508], [-12.065, 2.992, 21.487], [-6.84, 2.959, 21.472], [-4.234, 4.37, 21.518], [-14.687, 4.389, 21.53], [-9.446, 4.377, 21.512], [-4.228, 1.595, 22.822], [-14.691, 1.62, 22.816], [-9.449, 1.608, 22.8], [-1.629, 1.622, 24.167], [-12.06, 1.637, 24.133], [-6.835, 1.552, 24.129], [-2.939, 4.384, 24.248], [-13.363, 4.413, 24.2], [-8.134, 4.333, 24.201], [-5.552, 4.338, 24.206], [-0.345, 4.399, 24.184], [-10.785, 4.404, 24.157]]}, "structure_relaxed_in_r2scan": {"lattice_angstrom": [[0.0, 5.545, 0.0], [-15.682, 0.0, 0.0], [-2.085, -1.995, 40.459]], "species": ["Nb", "Nb", "Nb", "Nb", "Nb", "Nb", "Nb", "Nb", "Nb", "Pb", "Pb", "Pb", "Nb", "Nb", "Nb", "Ge", "Ge", "Si", "Si", "Si", "Nb", "Si", "Ge", "Si", "Ge", "Ge", "Si", "Ge", "Ge", "Si", "Ge", "Ge", "Si", "Si", "Si", "Ge", "Ge", "Si", "Si", "Si", "Si", "Ge", "Ge", "Ge", "Ge", "Si", "Si", "Si", "Si", "Ge", "Ge", "Ge", "Ge", "Si", "Si", "Si", "Si", "Ge", "Ge", "Ge", "Ge", "Si", "Si", "Si", "Si", "Ge", "Ge", "Ge", "Ge", "Si", "Si", "Si", "Si", "Ge", "Ge", "Ge", "Ge", "Si", "Si", "Si", "Si", "Ge", "Ge", "Ge", "Ge", "Si", "Si", "Si", "Si", "Ge", "Ge", "Ge", "Ge", "Ge", "Si", "Ge", "Si", "Ge", "Si", "Si", "Ge", "Ge", "Si", "Si", "Si", "Ge", "Ge", "Ge", "Si", "Si", "Ge", "Si", "Ge", "Ge", "Nb", "Nb", "Nb", "Nb", "Pb", "Pb", "Nb", "Nb", "Nb", "Nb", "Si", "Si", "Nb", "Nb", "Nb", "Nb", "Nb", "Nb", "Nb", "Nb", "Nb", "Pb", "Pb", "Pb", "Nb", "Nb", "Nb", "Pb", "Pb", "Pb", "Nb", "Nb", "Nb", "Nb", "Nb", "Nb", "Nb", "Nb", "Nb", "Nb", "Nb", "Nb", "Nb", "Nb", "Nb", "Pb", "Pb", "Pb", "Nb", "Nb", "Nb", "Pb", "Pb", "Pb", "Nb", "Nb", "Nb", "Nb", "Nb", "Nb"], "cartesian_positions_angstrom": [[-12.64, 3.603, -14.885], [-7.378, 3.627, -14.828], [-2.188, 3.52, -14.809], [-10.04, 4.99, -13.718], [-4.769, 2.114, -13.739], [-4.822, 4.858, -13.74], [-15.257, 4.991, -13.736], [-15.29, 2.246, -13.703], [-10.047, 2.295, -13.709], [-12.67, 0.809, -13.578], [-7.467, 0.88, -13.575], [-2.212, 0.718, -13.463], [-12.476, 3.495, -12.059], [-7.329, 3.731, -12.036], [-2.07, 3.398, -11.985], [-4.678, 3.292, -11.435], [-15.022, 3.692, -11.423], [-10.017, 3.789, -11.402], [-5.484, 0.348, -11.42], [-15.26, 0.969, -11.321], [-10.758, 0.962, -11.304], [-8.398, 5.115, -10.122], [-13.257, 1.663, -10.068], [-0.863, 4.913, -9.99], [-6.351, 2.057, -9.978], [-2.059, 1.72, -9.967], [-12.185, 4.968, -9.943], [-3.389, 5.147, -10.041], [-8.858, 1.989, -9.838], [-13.721, 2.675, -7.905], [-7.887, 4.366, -7.802], [-15.72, 4.087, -7.854], [-1.954, 2.664, -7.744], [-5.921, 2.936, -7.803], [-9.71, 2.845, -7.744], [-3.844, 4.14, -7.819], [-11.796, 4.082, -7.786], [-11.777, -0.004, -5.887], [-7.834, 0.095, -5.824], [-3.933, 0.002, -5.881], [0.004, -0.051, -5.898], [-13.751, 1.364, -5.896], [-9.819, 1.385, -5.861], [-5.871, 1.442, -5.904], [-1.952, 1.309, -5.82], [-9.802, 2.772, -3.921], [-5.881, 2.772, -3.921], [-1.96, 2.772, -3.921], [-13.722, 2.772, -3.921], [-11.762, 4.158, -3.921], [-7.841, 4.158, -3.921], [-3.921, 4.158, -3.921], [0.0, 4.158, -3.921], [-7.841, 0.0, -1.96], [-3.921, 0.0, -1.96], [0.0, 0.0, -1.96], [-11.762, 0.0, -1.96], [-9.802, 1.386, -1.96], [-5.881, 1.386, -1.96], [-1.96, 1.386, -1.96], [-13.722, 1.386, -1.96], [-5.881, 2.772, 0.0], [-1.96, 2.772, 0.0], [-13.722, 2.772, 0.0], [-9.802, 2.772, 0.0], [-7.841, 4.158, 0.0], [-3.921, 4.158, 0.0], [0.0, 4.158, 0.0], [-11.762, 4.158, 0.0], [-3.921, 0.0, 1.96], [0.0, 0.0, 1.96], [-11.762, 0.0, 1.96], [-7.841, 0.0, 1.96], [-5.881, 1.386, 1.96], [-1.96, 1.386, 1.96], [-13.722, 1.386, 1.96], [-9.802, 1.386, 1.96], [-1.96, 2.772, 3.921], [-13.722, 2.772, 3.921], [-9.802, 2.772, 3.921], [-5.881, 2.772, 3.921], [-3.921, 4.158, 3.921], [0.0, 4.158, 3.921], [-11.762, 4.158, 3.921], [-7.841, 4.158, 3.921], [-0.048, 0.032, 5.854], [-11.73, 0.024, 5.84], [-7.82, -0.003, 5.864], [-3.916, -0.054, 6.014], [-2.009, 1.429, 5.921], [-13.737, 1.36, 5.837], [-9.766, 1.378, 5.859], [-5.843, 1.372, 5.892], [-11.69, 4.092, 7.708], [-13.731, 2.864, 7.688], [-7.786, 4.141, 7.8], [-5.842, 2.747, 7.855], [-0.043, 4.205, 7.807], [-2.018, 2.79, 7.936], [-9.733, 2.711, 7.846], [-3.963, 4.223, 8.178], [-13.606, 1.441, 9.542], [-11.821, 5.416, 9.658], [-7.68, 5.452, 9.82], [-0.007, 0.152, 9.733], [-9.714, 1.184, 9.755], [-2.128, 1.408, 9.919], [-6.014, 1.657, 9.989], [-4.363, 4.603, 11.01], [-6.736, 3.71, 11.154], [-14.97, 4.105, 11.385], [-1.854, 3.405, 11.318], [-12.277, 3.364, 11.376], [-9.803, 2.652, 11.808], [-4.063, 1.65, 11.876], [-14.234, 1.512, 12.113], [-10.996, 5.605, 12.184], [-8.392, 4.338, 13.246], [-1.515, 1.307, 13.416], [-6.858, 1.456, 13.354], [-5.578, 4.289, 13.453], [-3.024, 4.302, 13.381], [-13.332, 4.53, 13.567], [-0.38, 4.048, 13.711], [-12.278, 1.632, 13.854], [-10.874, 3.975, 14.104], [-9.628, 1.595, 14.403], [-4.222, 1.614, 14.666], [-14.658, 1.578, 14.808], [-1.617, 0.182, 16.19], [-12.017, 0.204, 16.144], [-6.83, 0.217, 16.059], [-1.622, 2.911, 16.136], [-12.047, 2.924, 16.174], [-6.825, 2.93, 16.06], [-4.221, 4.348, 16.123], [-14.648, 4.36, 16.251], [-9.338, 4.39, 16.217], [-4.247, 1.566, 17.342], [-14.692, 1.586, 17.487], [-9.454, 1.591, 17.363], [-1.635, 1.582, 18.816], [-12.055, 1.567, 18.817], [-6.841, 1.579, 18.735], [-2.914, 4.417, 18.81], [-13.341, 4.408, 18.868], [-8.117, 4.413, 18.842], [-5.567, 4.299, 18.769], [-0.348, 4.294, 18.861], [-10.775, 4.286, 18.788], [-4.258, 1.55, 20.17], [-14.685, 1.582, 20.198], [-9.436, 1.596, 20.133], [-1.633, 0.214, 21.478], [-12.068, 0.218, 21.479], [-6.833, 0.214, 21.433], [-1.63, 2.962, 21.472], [-12.078, 2.966, 21.478], [-6.856, 2.949, 21.43], [-4.237, 4.335, 21.484], [-14.691, 4.362, 21.524], [-9.457, 4.364, 21.482], [-4.248, 1.575, 22.759], [-14.702, 1.592, 22.799], [-9.464, 1.586, 22.752], [-1.658, 1.585, 24.112], [-12.075, 1.605, 24.113], [-6.861, 1.552, 24.084], [-2.95, 4.383, 24.212], [-13.374, 4.4, 24.19], [-8.139, 4.332, 24.185], [-5.576, 4.326, 24.152], [-0.376, 4.34, 24.161], [-10.787, 4.35, 24.117]]}}], "notes_on_the_results": {"notes": ["in all of its cells the two crystals have mixed, so the interface isn't abrupt: the barrier there is that of the mixed layer found, and not of the contact's own crystal and face, and the interface energy includes the heat of that reaction, as far as this thin cell and short search let it go"]}, "run_times": ["structure search with the learned potential PET-MAD, 4 runs (78 to 174 atoms): 421 to 856 s each on 16 vCPUs (AMD EPYC).", "r²SCAN relaxation in our DFT code, 4 runs (78 to 174 atoms): 94 to 651 s each on 16 vCPUs (AMD EPYC).", "r²SCAN single point in our DFT code (124 atoms): 290 s on 16 vCPUs (AMD EPYC).", "r²SCAN single point in our DFT code, 2 runs (78 to 171 atoms): 63 to 137 s each on 16 vCPUs (AMD EPYC).", "r²SCAN single point in our DFT code (174 atoms): 194 s on 60 vCPUs (AMD EPYC)."]}